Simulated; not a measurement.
{"material": "ZrAl₃ on GaN(0001)", "family": "contacts to nitride semiconductors", "design": {"semiconductor": "GaN", "face": "(0001)", "contact": "ZrAl3"}, "name": "ZrAl₃ on GaN(0001)", "semiconductor": "GaN", "semiconductor_face": "(0001)", "contact": "ZrAl3", "contact_structure": "relaxed from COD 2100751", "contact_space_group": "I4/mmm", "spin": "none, so any magnetic order is left out", "terminating_element": null, "segregated_element": null, "method": "Periodic cells of alternating semiconductor and contact, each with two interfaces and its own orientation of the contact, which takes the strain. The learned potential PET-MAD chose each cell's endings and arrangement. Our DFT code then relaxed all but the semiconductor's middle in r²SCAN (PAW, 480 eV). A barrier joins r²SCAN's Fermi level to the bulk's HSE06 band edges through the electrostatic potential in that middle, with spin–orbit coupling in the valence edge. It is the named face's, and the interface energy is the mean of that face's and the opposite one's. The interface energy is against the bulk semiconductor and the strained contact, whose strain energy is the learned potential's, at the chemical potentials given, which are in the middle of any range that is left free, and against the pure element for any added atoms. That with no reservoir has each cell at the potentials that favour it least, of those that the two crystals allow. A relaxation has settled once its forces are under 0.12 eV/Å and the next step promises under 0.03 eV, or once they are under 0.35 eV/Å and two steps have gained under 0.03 eV.", "check_against_measurements": {"summary": "This method failed its comparison with measurements on such contacts. Against published electron barriers of 13 contacts on GaN and AlN, it was 1.16 eV off (root mean square), though studies of n-type and p-type layers differ by more than that among themselves. Within one study, the difference between two contacts was 1.00 eV off, which is worse than the 0.42 eV of predicting none. AlGaN₂, BN, most compounds and interface energies are unchecked. That comparison came before the search was made to favour stoichiometric faces, and a rerun of most of its cases was still worse than predicting none. The calculated gaps of GaN and AlN are 3.15 and 5.61 eV, against a measured 3.43 (Liu et al., MRS Proceedings) and 6.02 (Physical Review B 82, 075208, 2010). So these values are this method's, and aren't known to be a real contact's.", "properties": {}}, "notes": ["with one cell, the barrier is that of the arrangement found, and another search could give a different one", "on this polar face the barrier is rough, as the potential's slope in the semiconductor's middle is followed in a straight line to the face", "every interface is clean and at 0 K; the search lets the outer 3 to 4 Å of each crystal mix, which for a reactive metal can take up most or all of the contact, as that may be only 11 Å thick", "the search is short and can miss the lowest arrangement, and the barriers have no image lowering or band bending", "the k-mesh is shifted to leave out the zone's centre, so states at a band's very edge aren't sampled; a negative barrier means that the Fermi level lies in the band, and its size is rough", "VASP supplied the band edges' small steps from the k-mesh to the true extrema, and the spin–orbit shift", "in choosing the cells, any more or less N than a stoichiometric face has was priced at whichever end of the semiconductor's range of chemical potentials favours it least", "the search could add or remove outer atoms, so the element that meets the contact needn't be the one that usually ends this face"], "caution": "Some of these results are doubtful; see the notes after them.", "electron_barrier_eV": 0.49, "hole_barrier_eV": 2.67, "hse06_band_gap_eV": 3.15, "interface_energy_J_per_m2": 0.01, "interface_energy_with_no_reservoir_J_per_m2": 1.16, "values_are": "means over the cells", "cells_without_a_result": 0, "barrier_standard_error_eV": 0.27, "barrier_standard_error_is": "from the 0.27 eV by which such a contact's cells usually scatter", "chemical_potentials_against_the_elements_eV": {"Ga": -0.65, "N": -0.65, "Zr": -1.06, "Al": -0.35}, "cells": [{"contact_face": "(001)", "contact_strains_percent": [-2.4, -6.1], "area_angstrom2": 44.0, "formula": "Al32Ga40N47Zr9", "electron_barrier_eV": 0.49, "hole_barrier_eV": 2.67, "interface_energy_J_per_m2": 0.01, "rough_electron_barrier_at_the_opposite_face_eV": 0.38, "depth_of_the_deepest_atom_whose_bonding_differs_from_the_bulks_angstrom": 5.2, "k_mesh": [6, 4, 1], "largest_force_eV_per_angstrom": 0.072, "relaxation_settled": true, "thickest_mixed_layer_angstrom": 0.9, "contact_atoms": 41, "contact_atoms_over_3.6_angstrom_from_the_semiconductors": 20, "structure_from_the_learned_potential": {"lattice_angstrom": [[0.0, 5.523, 0.0], [-7.971, -2.761, 0.0], [-2.389, -1.246, 37.326]], "species": ["Al", "Al", "Al", "Zr", "Zr", "Zr", "N", "Al", "Al", "Al", "Al", "Al", "N", "N", "N", "N", "N", "Ga", "Ga", "Ga", "Ga", "Ga", "N", "N", "N", "N", "N", "Ga", "Ga", "Ga", "Ga", "Ga", "N", "N", "N", "N", "N", "Ga", "Ga", "Ga", "Ga", "Ga", "N", "N", "N", "N", "N", "Ga", "Ga", "Ga", "Ga", "Ga", "N", "N", "N", "N", "N", "Ga", "Ga", "Ga", "Ga", "Ga", "N", "N", "N", "N", "N", "Ga", "Ga", "Ga", "Ga", "Ga", "N", "N", "N", "N", "N", "Ga", "Ga", "Ga", "Ga", "Ga", "Ga", "N", "N", "Ga", "N", "Ga", "Ga", "N", "Ga", "N", "N", "Al", "N", "Al", "N", "Al", "Al", "N", "Al", "N", "N", "Al", "Zr", "Zr", "Zr", "Al", "Al", "Al", "Al", "Al", "Al", "Al", "Al", "Al", "Zr", "Zr", "Zr", "Al", "Al", "Al", "Al", "Al", "Al", "Al", "Al", "Al"], "cartesian_positions_angstrom": [[-4.738, 1.458, -15.22], [-7.447, -1.27, -14.953], [-2.096, 4.23, -14.858], [-4.796, -1.278, -14.81], [-2.143, 1.462, -14.721], [-7.365, 1.496, -14.69], [-6.47, -2.15, -13.203], [-3.382, -0.036, -12.625], [-6.333, -0.266, -12.592], [-4.794, 2.63, -12.603], [-1.18, 2.962, -12.572], [-0.297, 0.267, -12.546], [-4.771, 2.726, -10.734], [-3.194, -0.01, -10.728], [-6.363, -0.038, -10.718], [-1.554, 2.811, -10.702], [-0.034, 0.034, -10.684], [-6.396, 1.83, -10.086], [-3.154, 1.844, -10.083], [-4.771, -0.945, -10.041], [-1.604, 4.626, -10.012], [-7.962, -0.906, -9.994], [-6.378, 1.838, -8.139], [-3.178, 1.841, -8.135], [-4.777, -0.926, -8.112], [-1.596, 4.608, -8.087], [-7.967, -0.914, -8.078], [-4.779, 2.752, -7.469], [-7.963, 2.759, -7.448], [-6.367, 0.006, -7.451], [-3.189, 0.008, -7.451], [-1.599, 2.765, -7.444], [-6.372, 0.002, -5.512], [-3.189, 0.003, -5.512], [-4.781, 2.759, -5.524], [0.005, -0.001, -5.51], [-1.596, 2.761, -5.507], [0.003, 1.842, -4.864], [-4.78, -0.922, -4.866], [-6.372, 1.842, -4.862], [-1.593, 4.604, -4.863], [-3.189, 1.842, -4.862], [0.0, 1.841, -2.917], [-4.783, -0.92, -2.917], [-6.377, 1.841, -2.917], [-1.594, 4.602, -2.917], [-3.188, 1.841, -2.917], [-6.377, 0.0, -2.277], [-3.188, 0.0, -2.277], [-4.783, 2.761, -2.277], [0.0, 0.0, -2.277], [-1.594, 2.761, -2.277], [-6.377, 0.0, -0.32], [-3.188, 0.0, -0.32], [-4.783, 2.761, -0.32], [0.0, 0.0, -0.32], [-1.594, 2.761, -0.32], [0.0, 1.841, 0.32], [-4.783, -0.92, 0.32], [-6.377, 1.841, 0.32], [-1.594, 4.602, 0.32], [-3.188, 1.841, 0.32], [0.0, 1.841, 2.277], [-4.783, -0.92, 2.277], [-6.377, 1.841, 2.277], [-1.594, 4.602, 2.277], [-3.188, 1.841, 2.277], [-6.377, 0.0, 2.917], [-3.188, 0.0, 2.917], [-4.783, 2.761, 2.917], [0.0, 0.0, 2.917], [-1.594, 2.761, 2.917], [-6.415, -0.044, 4.847], [-3.159, 0.004, 4.91], [-4.753, 2.763, 4.838], [-0.019, -0.016, 4.909], [-1.599, 2.799, 4.942], [-0.047, 1.808, 5.531], [-4.781, -0.907, 5.412], [-6.367, 1.82, 5.517], [-1.582, 4.629, 5.649], [-3.177, 1.842, 5.511], [-5.094, 2.676, 7.586], [-4.927, -0.92, 7.392], [-3.322, 1.864, 7.512], [-6.475, 0.261, 7.641], [-0.091, 1.914, 7.557], [-3.436, 0.031, 8.182], [-1.751, 2.804, 8.261], [-6.367, 1.824, 8.77], [-7.957, -2.538, 8.569], [-1.645, 4.725, 7.796], [-4.336, 0.052, 10.248], [-5.656, 1.502, 10.408], [-2.046, 2.647, 10.21], [-3.114, 4.086, 10.908], [-7.4, -1.892, 10.442], [-5.797, -1.123, 11.201], [-0.493, 2.233, 11.127], [-4.59, 2.842, 11.239], [-3.122, 1.335, 11.174], [-7.069, 0.704, 11.347], [-1.903, -0.124, 11.413], [-8.073, 2.285, 11.541], [-4.512, 2.954, 13.567], [-7.148, 0.32, 13.674], [-1.866, 0.207, 13.648], [-1.842, 2.953, 13.775], [-4.507, 0.189, 13.825], [-7.171, 3.076, 13.963], [-3.192, 4.356, 15.842], [-5.824, 1.631, 15.855], [-0.535, 1.642, 15.87], [-0.537, 4.384, 15.871], [-3.183, 1.616, 15.846], [-5.824, -1.123, 15.869], [-1.856, 0.238, 17.992], [-4.507, 2.998, 17.994], [-7.168, 0.252, 17.987], [-1.858, 2.999, 18.091], [-4.508, 0.236, 18.071], [-7.168, 3.012, 18.048], [-3.182, 4.358, 20.306], [-5.819, 1.665, 20.253], [-0.545, 1.615, 20.248], [-0.539, 4.407, 20.248], [-3.193, 1.614, 20.297], [-5.811, -1.15, 20.244]]}, "structure_relaxed_in_r2scan": {"lattice_angstrom": [[0.0, 5.523, 0.0], [-7.971, -2.761, 0.0], [-2.32, -1.289, 37.18]], "species": ["Al", "Al", "Al", "Zr", "Zr", "Zr", "N", "Al", "Al", "Al", "Al", "Al", "N", "N", "N", "N", "N", "Ga", "Ga", "Ga", "Ga", "Ga", "N", "N", "N", "N", "N", "Ga", "Ga", "Ga", "Ga", "Ga", "N", "N", "N", "N", "N", "Ga", "Ga", "Ga", "Ga", "Ga", "N", "N", "N", "N", "N", "Ga", "Ga", "Ga", "Ga", "Ga", "N", "N", "N", "N", "N", "Ga", "Ga", "Ga", "Ga", "Ga", "N", "N", "N", "N", "N", "Ga", "Ga", "Ga", "Ga", "Ga", "N", "N", "N", "N", "N", "Ga", "Ga", "Ga", "Ga", "Ga", "Ga", "N", "N", "Ga", "N", "Ga", "Ga", "N", "Ga", "N", "N", "Al", "N", "Al", "N", "Al", "Al", "N", "Al", "N", "N", "Al", "Zr", "Zr", "Zr", "Al", "Al", "Al", "Al", "Al", "Al", "Al", "Al", "Al", "Zr", "Zr", "Zr", "Al", "Al", "Al", "Al", "Al", "Al", "Al", "Al", "Al"], "cartesian_positions_angstrom": [[-4.825, 1.508, -15.195], [-7.524, -1.292, -14.921], [-2.182, 4.247, -14.749], [-4.884, -1.206, -14.783], [-2.231, 1.481, -14.657], [-7.46, 1.475, -14.673], [-6.475, -2.197, -13.214], [-3.482, 0.043, -12.601], [-6.371, -0.273, -12.584], [-4.701, 2.723, -12.621], [-1.155, 2.9, -12.573], [-0.291, 0.206, -12.53], [-4.769, 2.732, -10.727], [-3.205, -0.014, -10.703], [-6.364, -0.043, -10.689], [-1.557, 2.81, -10.694], [-0.042, 0.032, -10.658], [-6.393, 1.829, -10.106], [-3.154, 1.84, -10.095], [-4.774, -0.947, -10.037], [-1.614, 4.62, -10.017], [-7.969, -0.903, -9.995], [-6.378, 1.838, -8.131], [-3.18, 1.841, -8.123], [-4.78, -0.928, -8.089], [-1.6, 4.607, -8.074], [-7.972, -0.915, -8.062], [-4.781, 2.75, -7.474], [-7.964, 2.756, -7.458], [-6.37, 0.006, -7.458], [-3.191, 0.008, -7.457], [-1.603, 2.764, -7.448], [-6.374, 0.003, -5.506], [-3.19, 0.003, -5.505], [-4.783, 2.758, -5.516], [0.004, -0.002, -5.505], [-1.597, 2.761, -5.499], [0.001, 1.841, -4.871], [-4.782, -0.923, -4.872], [-6.374, 1.841, -4.867], [-1.594, 4.604, -4.869], [-3.191, 1.841, -4.866], [0.0, 1.841, -2.917], [-4.783, -0.92, -2.917], [-6.377, 1.841, -2.917], [-1.594, 4.602, -2.917], [-3.188, 1.841, -2.917], [-6.377, 0.0, -2.277], [-3.188, 0.0, -2.277], [-4.783, 2.761, -2.277], [0.0, 0.0, -2.277], [-1.594, 2.761, -2.277], [-6.377, 0.0, -0.32], [-3.188, 0.0, -0.32], [-4.783, 2.761, -0.32], [0.0, 0.0, -0.32], [-1.594, 2.761, -0.32], [0.0, 1.841, 0.32], [-4.783, -0.92, 0.32], [-6.377, 1.841, 0.32], [-1.594, 4.602, 0.32], [-3.188, 1.841, 0.32], [0.0, 1.841, 2.277], [-4.783, -0.92, 2.277], [-6.377, 1.841, 2.277], [-1.594, 4.602, 2.277], [-3.188, 1.841, 2.277], [-6.377, 0.0, 2.917], [-3.188, 0.0, 2.917], [-4.783, 2.761, 2.917], [0.0, 0.0, 2.917], [-1.594, 2.761, 2.917], [-6.413, -0.035, 4.847], [-3.166, -0.001, 4.9], [-4.728, 2.774, 4.801], [-0.023, -0.015, 4.893], [-1.6, 2.791, 4.928], [-0.05, 1.807, 5.54], [-4.785, -0.915, 5.427], [-6.351, 1.84, 5.521], [-1.589, 4.622, 5.658], [-3.178, 1.833, 5.523], [-5.123, 2.604, 7.564], [-4.931, -0.974, 7.396], [-3.331, 1.824, 7.507], [-6.488, 0.109, 7.759], [-0.125, 1.863, 7.554], [-3.454, -0.007, 8.246], [-1.782, 2.784, 8.299], [-6.386, 1.728, 8.729], [-7.976, -2.614, 8.569], [-1.665, 4.69, 7.763], [-4.336, 0.031, 10.204], [-5.69, 1.465, 10.401], [-2.039, 2.686, 10.228], [-3.105, 4.101, 11.031], [-7.401, -1.993, 10.39], [-5.814, -1.181, 11.126], [-0.525, 2.09, 11.135], [-4.615, 2.818, 11.123], [-3.166, 1.369, 11.119], [-7.09, 0.596, 11.26], [-1.882, -0.026, 11.317], [-8.104, 2.178, 11.506], [-4.522, 2.934, 13.541], [-7.18, 0.284, 13.608], [-1.876, 0.194, 13.575], [-1.87, 2.951, 13.628], [-4.527, 0.169, 13.632], [-7.174, 3.048, 13.829], [-3.205, 4.344, 15.739], [-5.845, 1.61, 15.752], [-0.55, 1.623, 15.762], [-0.549, 4.371, 15.772], [-3.199, 1.593, 15.74], [-5.839, -1.142, 15.763], [-1.874, 0.229, 17.865], [-4.524, 2.984, 17.872], [-7.189, 0.236, 17.872], [-1.878, 2.988, 17.983], [-4.526, 0.223, 17.97], [-7.182, 2.997, 17.93], [-3.211, 4.316, 20.185], [-5.823, 1.66, 20.13], [-0.56, 1.595, 20.112], [-0.557, 4.396, 20.116], [-3.207, 1.589, 20.172], [-5.832, -1.153, 20.109]]}}], "notes_on_the_results": {"notes": ["in cell 1 one or more of the contact's atoms have at least four N neighbours, as in their nitride, which the mixed layer's thickness can miss; the barrier is that of this reacted interface", "in cell 1 the two interfaces together hold much more N than the semiconductor's formula gives, as the search could add and remove atoms; a real contact with less N to draw on could have another barrier", "the search could add or remove atoms at the chemical potentials given, as if from a reservoir, and the interface energy includes what that gained; had the two crystals been their only source, with pure elements left over, the same cells would give 1.16 J/m², or less if those elements reacted in turn"]}, "run_times": ["structure search with the learned potential PET-MAD (128 atoms): 739 s on 16 vCPUs (AMD EPYC).", "r²SCAN relaxation in our DFT code (128 atoms): 374 s on 16 vCPUs (AMD EPYC).", "r²SCAN single point in our DFT code (128 atoms): 430 s on 16 vCPUs (AMD EPYC)."]}